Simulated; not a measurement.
{"formula": "TaCoSn", "space_group": "F-43m", "property": "surface energy and band edges", "of": {"face": "(3 1 1)", "terminations": ["Sn, with Ta at 0.89 Å beneath it as cut", "Co, with Ta at 0.45 Å beneath it as cut"]}, "method": {"name": "r²SCAN on a slab, with HSE06 for the band edges that are marked so", "program": "dft", "known_error": "In our tests on ten faces, ionisation energies were on average 0.4 eV off in HSE06 and 0.8 in r²SCAN, and up to 1.1 and 1.7 too low (MgO), and seven faces' affinities 0.3 and 0.4 eV off on average, and up to 0.9 and 1.2; the surface energy is untested."}, "notes": ["The slab has no spin, so any moment that Co would take up at the face is left out.", "The band edges given are the crystal's own.", "The surface stress is rough: in our test on one face of a metal, it went from 0.8 to 1.9 N/m with the mesh and the thickness.", "The cut breaks 17.2 Ta–Sn (2.96 Å), 10.3 Co–Sn (2.56 Å) and 10.3 Ta–Co (2.56 Å) bonds per nm², for the two new faces together.", "The slab's two sides differ, so its energy and stress are their means, and any pair of numbers is in the order of the terminations.", "The slab is bare and stoichiometric. A learned potential (PET-OMat) chose its cut and starting positions, from which r²SCAN relaxed it, with its middle held. A reconstruction may have been missed.", "The values leave out spin–orbit coupling.", "The remaining notes are on the crystal's structure and ground state.", "In an intermetallic compound, boride, carbide or silicide of a transition metal, the gap in r²SCAN can be too wide as well as too narrow."], "caution": "Some of these results are doubtful; see the notes after them.", "structure": {"cell": {"a": 5.919}, "sites": [["Ta", "4a", 0, 0, 0], ["Co", "4c", 0.25, 0.25, 0.25], ["Sn", "4b", 0.5, 0.5, 0.5]], "relaxed_in": "r²SCAN", "starting_structure": "a calculated one from the Materials Cloud three-dimensional crystals database, as copied in the data set Massive Atomic Diversity", "slab": {"atoms": 36, "thickness_A": 21.4, "surface_cell": {"a": 4.19, "b": 7.25, "gamma": 106.8}}}, "values": {"mean_surface_energy_J_per_m2": 2.78, "ionisation_energy_eV": [4.89, 4.43], "electron_affinity_eV": [3.68, 3.22], "ionisation_energy_hse06_eV": [5.1, 4.57], "electron_affinity_hse06_eV": [3.58, 3.04], "work_function_eV": [4.2, 3.74], "mean_tensile_surface_stress_averaged_over_directions_N_per_m": 1.6, "outer_atoms_move_out_from_slab_middle_A": [{"Sn": -0.09}, {"Co": -0.12}]}, "ground_state": {"method": "r²SCAN", "program": "dft", "energy_above_hull_meV_per_atom": 0, "magnetic_order": "none"}, "notes_on_the_results": {"notes": ["The slab has no gap, because its faces have states of their own or charge passes between them. Moments or a larger reconstruction could open a gap and lower the energy.", "HSE06 was run on a mesh that is coarse for a slab with no gap, so its band edges are less sure.", "Another cut of this face gives 2.65 J/m², as the mean of its two sides.", "Another cut of this face, which the learned potential puts about as low or lower, wasn't calculated to the end or failed a check."]}, "run_times": {"this_property": ["The learned potential PET-OMat, first guess at the structure, which DFT may not use (3 atoms): 10 s on 4 vCPUs (AMD EPYC).", "The learned potential PET-OMat, screening and relaxations of candidate slabs, 4 runs (at most 128 atoms): from 27 s (1 face) to 99 s (7 faces) on 16 vCPUs, summing to 3.4 min.", "r²SCAN single point, 13 runs: from 8 s (3 atoms, 200 k-points) to 1.8 min (3 atoms, 3,848 k-points) on 4 vCPUs (AMD EPYC), summing to 9.4 min.", "r²SCAN single point, 18 runs: from 23 s (42 atoms, 16 k-points, cell with vacuum) to 7.0 min (72 atoms, 56 k-points, cell with vacuum) on 16 vCPUs (AMD EPYC), summing to 39 min.", "r²SCAN relaxation in a fixed cell, 10 runs (cell with vacuum): from 29 s (27 atoms, 16 k-points, 6 steps) to 6.1 min (72 atoms, 25 k-points, 6 steps) on 16 vCPUs (AMD EPYC), summing to 18 min.", "r²SCAN relaxation in a fixed cell (21 atoms, 12 k-points, cell with vacuum, 7 steps): 75 s on 4 vCPUs (AMD EPYC).", "r²SCAN single point with band energies, 2 runs (cell with vacuum): 52 s (30 atoms, 35 k-points, bands at 33 k-points) and 1.8 min (42 atoms, 100 k-points, bands at 28 k-points) on 16 vCPUs (AMD EPYC).", "r²SCAN single point with band energies, 2 runs (3 atoms, bands at 1 k-point): 6 s (7×7×7 k-mesh) and 6 s (5×5×5 k-mesh) on 4 vCPUs (AMD EPYC).", "HSE06 single point with band energies (3 atoms, 7×7×7 k-mesh, bands at 4 k-points): 13 s on 16 vCPUs (Intel Xeon 6975P-C).", "HSE06 single point, 3 runs (cell with vacuum): from 7.1 min (21 atoms, 12 k-points) to 47 min (30 atoms, 16 k-points) on 16 vCPUs (AMD EPYC), summing to 88 min.", "HSE06 single point (54 atoms, 9 k-points, cell with vacuum): 8.3 min on 16 vCPUs (AMD EPYC).", "Together these used 43 vCPU-hours.", "These runs were for 7 cuts of its faces together."]}}